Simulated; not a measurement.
{"formula": "Fe2P", "space_group": "P-62m", "property": "plasma frequency and Fermi velocity", "method": {"name": "r²SCAN", "program": "The DFT code and BoltzTraP2 26.3.1", "known_error": "In our tests on 28 metals, its plasma frequencies missed the measured ones by 13% in the median and were mostly too high, most of all in the magnets Fe and FeSn, at 1.7 and 2.6 times the measured."}, "notes": ["BoltzTraP2 interpolated the bands from 190 irreducible k-points. The sums over the Fermi surface are at 300 K, without spin–orbit coupling. The plasma frequency is Drude's, unscreened. All electrons are taken to have one mean free path λ, which isn't calculated. Correlations that make electrons heavier are left out.", "These are the figures of the magnetic order that is given, and can change much with that order.", "The remaining notes are on the crystal's structure and ground state.", "A real form can lie above another if it is made at high pressure or temperature. DFT can also misrank two forms, as r²SCAN puts rutile above anatase, and hcp Co above bcc.", "r²SCAN puts the magnetic metals Cr, Fe and Co too low in energy beside many of their compounds, so one that has been made can seem unstable, most of all where that element is among its competing phases.", "A non-collinear magnetic order, of which none was calculated, may be lower.", "r²SCAN can give a metal moments that are too large, or that the real one lacks, and can choose the wrong order."], "caution": "The crystal's structure or ground state is in some doubt; see the notes after the results.", "values": {"plasma_frequency_eV": 2.1, "rms_fermi_velocity_1e5_m_per_s": 2.09, "resistivity_times_mean_free_path_1e-16_ohm_m2": 28.1, "lowest_plasma_frequency_eV": 1.87, "highest_plasma_frequency_eV": 2.21, "resistivity_times_mean_free_path_along_best_axis_1e-16_ohm_m2": 27.1, "resistivity_times_mean_free_path_along_worst_axis_1e-16_ohm_m2": 28.6, "spin_polarisation_of_current_percent": 29}, "structure": {"cell": {"a": 5.783, "c": 3.403}, "sites": [["Fe", "3f", 0.413, 0, 0], ["Fe", "3g", 0.7429, 0, 0.5], ["P", "1a", 0, 0, 0], ["P", "2d", "1/3", "2/3", 0.5]], "relaxed_in": "r²SCAN", "starting_structure": "a measured one from the Crystallography Open Database"}, "ground_state": {"method": "r²SCAN", "program": "dft", "energy_above_hull_meV_per_atom": 19, "magnetic_order": "ferromagnetic"}, "notes_on_the_results": {"notes": ["The plasma frequency is 2.21 eV in the ab plane and 1.87 along c, with a root mean square of 2.10.", "The resistivity times λ is 28.6 × 10⁻¹⁶ Ω m² in the ab plane and 27.1 along c, with a harmonic mean of 28.1.", "The mean plasma frequency is 1.69 eV for the majority spin and 1.25 eV for the minority spin, which add in squares. In these sums the two spins have 0.09 and 0.34 states per eV and atom, with root-mean-square velocities of 3.72 and 1.40 × 10⁵ m/s. With one relaxation time, the current's spin polarisation is 29%, in favour of the majority spin.", "The remaining notes are on the crystal's structure and ground state.", "Another structure of this formula, one built by analogy with a form of Co₂P, in space group Pnma, lies 12 meV per atom below the crystal."]}, "run_times": {"this_property": ["r²SCAN single point with band energies, 3 runs (9 atoms, 1,500 k-points, spin-polarised): from 17 s (bands at 80 k-points) to 24 s (bands at 320 k-points) on 16 vCPUs (AMD EPYC), summing to 61 s.", "BoltzTraP2, band interpolation and Boltzmann transport, 2 runs (9 atoms, 11 bands): 9 s (80 irreducible k-points) and 10 s (190 irreducible k-points) on 4 vCPUs (AMD EPYC).", "Together these used 18 vCPU-minutes."]}}